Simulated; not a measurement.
{"formula": "K2TlPuO6", "space_group": "Fm-3m", "property": "refractive index and optical absorption", "method": {"name": "r²SCAN by independent particles, moved to HSE06's gap, without excitons, local fields, phonons or spin–orbit coupling", "program": "dft", "known_error": "We have no test on magnets, and in our tests on 54 other crystals with direct gaps over 1.2 eV, it missed the refractive index measured below the gap by 3% on average."}, "notes": ["Spin–orbit coupling, which is left out, splits a partly filled f shell, and may change the gap and this spectrum markedly.", "The onsets share the error of HSE06's gap. We have no test on such magnets, and in our tests on four magnetic dioxides of actinides HSE06 missed the measured gap by 0.3 eV on average.", "The remaining notes are on the crystal's structure and ground state.", "A partly filled 5f shell has several states in r²SCAN, and a calculation can end in one that is up to 0.1 eV per atom above the lowest, with another gap and another ranking of the magnetic orders.", "r²SCAN puts the filled 5f levels of plutonium too high and the empty ones too low, so the real gap may be much wider than r²SCAN's, as it was by 1.5 to 2 eV in our tests of three dioxides.", "With spin–orbit coupling a gap in r²SCAN is usually too narrow, so it needn't be nearer the real one than the gap without.", "r²SCAN can choose the wrong magnetic order, or give one to a crystal that really has none."], "caution": "Some of these results are doubtful; see the notes after them.", "structure": {"cell": {"a": 8.463}, "sites": [["K", "8c", 0.25, 0.25, 0.25], ["Tl", "4a", 0, 0, 0], ["Pu", "4b", 0.5, 0.5, 0.5], ["O", "24e", 0.2643, 0, 0]], "relaxed_in": "r²SCAN", "starting_structure": "a calculated one from the Alexandria database"}, "values": {"refractive_index_at_long_wavelengths": 2.36, "electronic_permittivity": 5.57, "refractive_index_at_589_nm": 2.61, "abbe_number": null, "onset_of_direct_absorption_at_1_per_μm_eV": 2.46, "onset_above_band_gap_eV": 0.36, "onset_of_direct_absorption_at_10_per_μm_eV": 2.91, "direct_absorption_at_589_nm_per_μm": 0, "efficiency_of_an_ideal_solar_cell_0.5_μm_thick_by_direct_absorption_percent": 12.7}, "ground_state": {"method": "r²SCAN", "program": "dft", "energy_above_hull_meV_per_atom": 9, "magnetic_order": "antiferromagnetic"}, "notes_on_the_results": {"notes": ["Every transition is moved up by 0.75 eV, which makes the least direct gap 2.10 eV, as in HSE06. That is also its band gap.", "The transition across r²SCAN's least direct gap is forbidden or nearly so: its Kane energy 2|p|²/m is under 0.01 eV. The first transition at that point whose mean Kane energy is 1 eV or more lies 2.67 eV higher.", "Direct absorption that is under 1 per μm, but can still matter in a thick piece, begins at the least direct gap of 2.10 eV.", "Some polarisation reaches 1 per μm at 2.37 eV, and at 2.59 eV all of them do, a spread of 0.22 eV.", "Up to 9 eV, the mean ε₂, smoothed by 0.1 eV, has peaks of 5.7 at 3.5 eV and 7.7 at 5.4 eV.", "The mean index rises by 0.3148 from 656 to 486 nm, for an Abbe number of 5.1, which doesn't count, since the crystal absorbs at or near those wavelengths.", "Sunlight (AM1.5G) offers 12.4 mA/cm² above the band gap of 2.10 eV, of which a film 500 nm thick on a mirror, with no reflection at its front, absorbs 7.7. With only the radiative loss of a perfect absorber with that gap, a film's efficiency would be 12.7%.", "In a magnet one shift for all transitions is crude, and those within an ion's own shell, which colour many such crystals, are missing. Its magnetic order, with its orbitals, has less symmetry than the given structure, and so adds to any difference between polarisations. Domains, or warmth, would average that part out. With Tl and Pu, spin–orbit coupling could lower the edge by anything from almost nothing to about 1.2 eV, and no value from this spectrum is corrected for that. If p, d or f levels of Tl and Pu form a band edge, spin–orbit coupling mixes them, which can brighten a weak or forbidden transition, though not one that parity forbids, and can shrink the spread between polarisations. r²SCAN misplaces the f levels of Pu, so the transitions from or to them are unreliable.", "The order of its spins splits polarisations that the given structure makes alike, so the spread of the onsets is unsure, and the birefringence may owe something to that order.", "The remaining notes are on the crystal's structure and ground state.", "The ground state's moments on plutonium are the spins alone, without the orbital moments that spin–orbit coupling brings. The real moments on plutonium, and their order, may be quite different, or they may vanish."]}, "run_times": {"this_property": ["HSE06 single point, 2 runs (20 atoms, 32 k-points, spin-polarised): 86 s to 2.8 min each on 16 vCPUs.", "PBEsol+U single point, 2 runs (20 atoms, 8 k-points, spin-polarised): 12 to 15 s each on 4 vCPUs (Intel Xeon).", "PBEsol+U search for the lowest filling of the orbitals (20 atoms, 8 k-points, spin-polarised, light settings): 8 s on 4 vCPUs (Intel Xeon).", "r²SCAN single point with independent-particle optics, 2 runs (20 atoms, 216 k-points, spin-polarised): 19 s (1 k-point for the optics, 51 empty bands) and 8.3 min (88 empty bands, k·p interpolation between the k-points) on 16 vCPUs.", "Together these used 3.5 vCPU-hours."]}}